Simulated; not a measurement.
{"formula": "La4RuIr2", "space_group": "C2/m", "property": "Bader charges", "method": {"name": "r²SCAN, with Bader's analysis of the density", "program": "our DFT code", "known_error": "In our tests on over 100 crystals, our DFT code's and VASP's mean charges of an element differed by 0.01 e in the median, and by about 0.3 e at most, in perchlorates, where our DFT code's match a calculation with all the electrons."}, "notes": ["Sites are numbered by element in the order of the structure's list, and are given only where an element's atoms differ by 0.05 e or more.", "A Bader charge is not an oxidation state: in a salt it's usually smaller, and in an alloy it also counts how the atoms share the space.", "Our own script averages the atoms' charges, and gives any maximum of the density on a bond between two like atoms of a non-metal or metalloid to those atoms.", "Electrons between the atoms, as in an electride, count as an atom's unless the density has a maximum there.", "The values leave out spin–orbit coupling."], "values": {"mean_charges_e": {"La": 1.19, "Ru": -1.41, "Ir": -1.67}, "charges_of_unlike_sites_e": {"La1": 1.29, "La2": 1.09}, "mean_basin_volumes_Å3": {"La": 23.3, "Ru": 26.5, "Ir": 29.4}}, "structure": {"cell": {"a": 11.577, "b": 4.368, "c": 8.941, "beta": 127.84}, "sites": [["La", "4i", 0.0823, 0, 0.3798], ["La", "4i", 0.3109, 0, 0.9115], ["Ru", "2a", 0, 0, 0], ["Ir", "4i", 0.343, 0, 0.3556]], "relaxed_in": "r²SCAN", "starting_structure": "a calculated one from the Alexandria database"}, "ground_state": {"method": "r²SCAN", "program": "our DFT code", "energy_above_hull_meV_per_atom": 19, "magnetic_order": "none"}, "run_times": {"this_property": ["Our DFT code, r²SCAN single point with Bader charges (7 atoms, 576 k-points): 15 s on 16 vCPUs (AMD EPYC)."]}}